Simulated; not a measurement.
{"formula": "K2NiSe2", "space_group": "Immm", "property": "band gap", "method": {"name": "HSE06, without phonons or spin–orbit coupling, but for the values that name the coupling", "program": "dft", "known_error": "In our tests on eight compounds of Cr, Fe, Co or Ni without moments, HSE06's gap was always wider than the measured one, by 0.5 to 2.3 eV, about as much as it lay above plain r²SCAN's."}, "notes": ["HSE06's band edges were sought on its k-mesh, at points where the ground state's bands lie at or near their edges, and where its own levels pointed to a narrower gap. So a place that symmetry doesn't fix is usually taken from those bands, and is only rough.", "Coordinates of k are in the reciprocal axes of the conventional cell."], "caution": "The crystal's structure or ground state is in some doubt; see the notes after the results.", "values": {"band_gap_eV": 1.99, "gap_type": "indirect", "valence_top_at": "Γ", "conduction_bottom_at": "near k = (0.26, 0.5, 0)", "least_direct_gap_eV": 2.67, "least_direct_gap_at": "near k = (0.25, 0.51, 0.04)", "band_gap_with_spin_orbit_eV": 1.98}, "structure": {"cell": {"a": 3.559, "b": 7.327, "c": 9.603}, "sites": [["K", "4i", 0, 0, 0.3056], ["Ni", "2b", 0, 0.5, 0.5], ["Se", "4g", 0, 0.2109, 0]], "relaxed_in": "r²SCAN+rVV10", "starting_structure": "a calculated one from the Alexandria database"}, "ground_state": {"method": "r²SCAN+rVV10", "program": "dft", "energy_above_hull_meV_per_atom": 0, "band_gap_eV": 0.74, "magnetic_order": "none"}, "notes_on_the_results": {"notes": ["The gap with spin–orbit coupling is HSE06's, less the 0.01 eV that the coupling takes from the gap in r²SCAN on this structure.", "The remaining notes are on the crystal's structure and ground state.", "Learned potentials relaxed some other structures of this formula and put them higher, and DFT didn't calculate them, so one may still be lower."]}, "run_times": {"this_property": ["HSE06 single point with band energies (5 atoms, 135 k-points, bands at 11 k-points): 15 s on 16 vCPUs (AMD EPYC).", "r²SCAN single point, 2 runs (5 atoms): 5 s (80 k-points) and 6 s (288 k-points) on 4 vCPUs (AMD EPYC).", "r²SCAN single point with band energies, 3 runs (5 atoms, 288 k-points): from 7 s (bands at 30 k-points) to 13 s (bands at 167 k-points) on 4 vCPUs (AMD EPYC), summing to 28 s.", "r²SCAN+SOC single point with band energies (5 atoms, 135 k-points, with a search for the band edges over many further k-points): 24 s on 16 vCPUs (Intel Xeon).", "Together these used 13 vCPU-minutes.", "Of these, the runs added for a study of the band edges with spin–orbit coupling (methods run: r²SCAN, r²SCAN+SOC) used 9.0 vCPU-minutes.", "A calculation may also rest on runs that weren't added for it."]}}